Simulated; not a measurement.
{"formula": "Y6Al2O", "space_group": "Fm-3m", "property": "surface energy and work function", "of": {"face": "(1 1 1)", "termination": "half a plane of O, with Y3Al at 1.38 Å beneath it as cut"}, "method": {"name": "r²SCAN on a slab", "program": "dft", "known_error": "In our r²SCAN tests on four faces of Fe and Ni, work functions were 0.25 to 1.0 eV too low, and Fe's mean surface energy matched measurement; other magnets' are untested."}, "notes": ["The slab was started in the crystal's magnetic order, and no other was tried at the face.", "The surface stress is rough: in our test on one face of a metal, it went from 0.8 to 1.9 N/m with the mesh and the thickness.", "The cut leaves half of one plane on each side, and a face that ends in a whole plane can have very different values.", "The cut breaks 15.2 Y–Al (3.39 Å), 15.2 Y–Y (3.36 Å) and 7.6 Y–O (2.37 Å) bonds per nm², for the two new faces together.", "The slab is bare and stoichiometric. A learned potential (PET-OMat) chose its cut and starting positions, from which r²SCAN relaxed it. A reconstruction may have been missed, and no other thickness was tried."], "caution": "The crystal's structure or ground state is in some doubt; see the notes after the results.", "values": {"surface_energy_J_per_m2": 0.95, "work_function_eV": 3.42, "tensile_surface_stress_averaged_over_directions_N_per_m": 0.2, "outer_atoms_move_out_from_slab_middle_A": {"O": -0.42}}, "structure": {"cell": {"a": 9.569}, "sites": [["Y", "24e", 0.2476, 0, 0], ["Al", "8c", 0.25, 0.25, 0.25], ["O", "4a", 0, 0, 0]], "relaxed_in": "r²SCAN", "starting_structure": "a calculated one from the Alexandria database", "slab": {"atoms": 36, "thickness_A": 11.1, "surface_cell": {"a": 6.75, "b": 11.7, "gamma": 90.0}}}, "ground_state": {"method": "r²SCAN", "program": "dft", "energy_above_hull_meV_per_atom": 77, "magnetic_order": "antiferromagnetic"}, "notes_on_the_results": {"notes": ["Another cut of this face gives 0.97 J/m², as the mean of its two sides.", "The remaining notes are on the crystal's structure and ground state.", "DFT often gives a metal weak moments that the real one lacks, so this one's may not be real.", "In its magnetic order, a distortion strains the crystal by up to 0.4%, which is averaged out in the structure that is given."]}, "run_times": {"this_property": ["The learned potential PET-OMat, first guess at the structure, which DFT may not use (18 atoms): 11 s on 4 vCPUs (Intel Xeon).", "The learned potential PET-OMat, screening and relaxations of candidate slabs, 4 runs: from 33 s (at most 96 atoms, 1 face) to 2.8 min (at most 96 atoms, 6 faces) on 16 vCPUs, summing to 4.6 min.", "r²SCAN relaxation in a fixed cell, 5 runs (spin-polarised, cell with vacuum): from 44 s (18 atoms, 36 k-points, 4 steps) to 10 min (72 atoms, 16 k-points, 8 steps) on 16 vCPUs (AMD EPYC), summing to 31 min.", "r²SCAN single point, 9 runs (spin-polarised): from 52 s (18 atoms, 64 k-points, cell with vacuum) to 7.6 min (72 atoms, 25 k-points, cell with vacuum) on 16 vCPUs (AMD EPYC), summing to 33 min.", "Together these used 18 vCPU-hours.", "These runs were for 5 cuts of its faces together."]}}